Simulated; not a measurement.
{"formula": "Fr2Tl3Cl5", "space_group": "C2/m", "property": "effective masses", "method": {"name": "r²SCAN+rVV10 without spin–orbit coupling or phonons, as the bare bands' conductivity masses, averaged over each edge's carriers at 300 K", "program": "The DFT code and BoltzTraP2 26.3.1", "known_error": "Without spin–orbit coupling, masses in compounds of Tl, Pb, Bi, Po or At can be far off, and in our tests on two lead chalcogenides were about four times the measured ones or more."}, "notes": ["A carrier's mass is the harmonic mean over directions.", "The distance to the next band is the least at one k-point, among the states within 0.1 eV of the edge.", "Spin–orbit coupling on its heavy atoms can change the masses markedly.", "Coordinates of k are in the reciprocal axes of the conventional cell.", "The remaining notes are on the crystal's structure and ground state.", "Nearly all the compounds of Fr from which the hull is built are copies of like elements' compounds, so a missing competing phase is likelier than usual.", "Without spin–orbit coupling, the gap in r²SCAN+rVV10 of a halide of Tl or Pb is typically about 10% too narrow.", "With spin–orbit coupling a gap in r²SCAN+rVV10 is usually too narrow, so it needn't be nearer the real one than the gap without."], "structure": {"cell": {"a": 16.85, "b": 4.539, "c": 11.945, "beta": 126.36}, "sites": [["Fr", "4i", 0.1684, 0, 0.7665], ["Tl", "2a", 0, 0, 0], ["Tl", "4i", 0.3866, 0, 0.6291], ["Cl", "2d", 0, 0.5, 0.5], ["Cl", "4i", 0.2033, 0, 0.3052], ["Cl", "4i", 0.4082, 0, 0.0826]], "relaxed_in": "r²SCAN+rVV10", "starting_structure": "a guess, made by putting other elements into another crystal's structure, with its cell estimated from like compounds, by learned potentials and a fit to DFT's volumes"}, "values": {"electron_mass_mₑ": 0.97, "electron_masses_by_direction_mₑ": {"along b": 0.56, "at 2° from c": 1.0, "at 2° from the normal to the bc plane": 3.1}, "electron_density_of_states_mass_mₑ": 1.6, "effective_density_of_conduction_states_at_300_K_per_cm3": 5.2e+19, "conduction_bottom_at": "zone-boundary point k = (0.5, 0.5, 0)", "distance_to_the_next_conduction_band_eV": 0.31, "hole_mass_mₑ": 2.8, "hole_masses_by_direction_mₑ": {"at 3° from the normal to the bc plane": 1.3, "along b": 5.1, "at 3° from c": 8.5}, "hole_density_of_states_mass_mₑ": 4.8, "effective_density_of_valence_states_at_300_K_per_cm3": 2.7e+20, "valence_top_at": "zone-boundary point k = (0.5, 0.5, 0)", "distance_to_the_next_valence_band_eV": 0.2}, "ground_state": {"method": "r²SCAN+rVV10", "program": "dft", "energy_above_hull_meV_per_atom": 52, "magnetic_order": "none"}, "run_times": {"this_property": ["r²SCAN+rVV10 single point with band energies, 5 runs (10 atoms, 30 k-points): from 8 s (bands at 50 k-points) to 25 s (bands at 278 k-points) on 16 vCPUs (AMD EPYC), summing to 85 s.", "BoltzTraP2, band interpolation and Boltzmann transport (10 atoms, 4 bands, 554 irreducible k-points): 5 s on 4 vCPUs (AMD EPYC).", "Together these used 23 vCPU-minutes."]}}